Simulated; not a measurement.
{"formula": "Sn3(PO4)F3", "space_group": "R3", "property": "surface energy and band edges", "of": {"face": "(0 2 -2 1)", "terminations": ["F, with O at 1.06 Å beneath it as cut", "O, with O at 0.91 Å beneath it as cut"]}, "method": {"name": "r²SCAN on a slab", "program": "dft"}, "notes": ["The cut isn't flat, but goes round some atoms.", "The cut breaks 5.4 Sn–O (2.11 to 2.58 Å) and 1.8 Sn–F (2.25 Å) bonds per nm², for the two new faces together.", "The slab's two sides differ, so its energy and stress are their means, and any pair of numbers is in the order of the terminations.", "The slab is bare and stoichiometric. A learned potential (PET-OMat) chose its cut.", "The values leave out spin–orbit coupling.", "The remaining notes are on the crystal's structure and ground state.", "The gap in r²SCAN is typically 20 to 30% too narrow, by our tests."], "caution": "Some of these results are doubtful; see the notes after them.", "structure": {"cell": {"a": 11.953, "c": 4.64}, "sites": [["Sn", "9b", 0.0962, 0.5488, 0], ["P", "3a", 0, 0, 0.8362], ["O", "3a", 0, 0, 0.5008], ["O", "9b", 0.0853, 0.9447, 0.9357], ["F", "9b", 0.1315, 0.3966, 0.055]], "relaxed_in": "r²SCAN", "starting_structure": "a measured one from the Crystallography Open Database", "slab": {"atoms": 55, "thickness_A": 17.3, "surface_cell": {"a": 7.56, "b": 7.56, "gamma": 104.4}}}, "values": {"mean_surface_energy_J_per_m2": null, "ionisation_energy_eV": null, "electron_affinity_eV": null}, "ground_state": {"method": "r²SCAN", "program": "dft", "energy_above_hull_meV_per_atom": 0, "magnetic_order": "none"}, "notes_on_the_results": {"notes": ["As cut, the slab has an electric field inside, from a polar cut or from charge that passes between its sides, and it wasn't relaxed. Another termination of this face needn't have one. Such a field tilts a slab's levels, and makes its energy depend on its thickness. So its figures are unreliable, and none is given as a value."], "on_the_method": {"known_error": "None applies, since it gives no value."}}, "run_times": {"this_property": ["The learned potential PET-OMat, first guess at the structure, which DFT may not use (11 atoms): 11 s on 4 vCPUs (AMD EPYC).", "The learned potential PET-OMat, screening and relaxations of candidate slabs, 4 runs (at most 128 atoms): from 83 s (1 face) to 7.3 min (13 faces) on 16 vCPUs, summing to 13 min.", "r²SCAN single point, 9 runs: from 22 s (33 atoms, 15 k-points, cell with vacuum) to 3.2 min (55 atoms, 64 k-points, cell with vacuum) on 16 vCPUs (AMD EPYC), summing to 7.7 min.", "r²SCAN single point, 6 runs: from 15 s (11 atoms, 63 k-points) to 37 s (22 atoms, 15 k-points, cell with vacuum) on 4 vCPUs (AMD EPYC), summing to 2.0 min.", "r²SCAN relaxation in a fixed cell, 4 runs (cell with vacuum): from 27 s (22 atoms, 12 k-points, 7 steps) to 1.9 min (55 atoms, 8 k-points, 11 steps) on 16 vCPUs (AMD EPYC), summing to 3.6 min.", "r²SCAN single point with band energies, 2 runs (cell with vacuum): 50 s (33 atoms, 15 k-points, bands at 29 k-points) and 79 s (55 atoms, 10 k-points, bands at 22 k-points) on 16 vCPUs (AMD EPYC).", "r²SCAN single point with band energies, 2 runs (11 atoms, bands at 1 k-point): 8 s (32 k-points) and 13 s (54 k-points) on 4 vCPUs (AMD EPYC).", "HSE06 single point with band energies (11 atoms, 32 k-points, bands at 5 k-points): 20 s on 16 vCPUs (AMD EPYC).", "HSE06 single point (22 atoms, 6 k-points, cell with vacuum): 2.6 min on 16 vCPUs (AMD EPYC).", "Together these used 8.0 vCPU-hours.", "These runs were for 4 cuts of its faces together."]}}